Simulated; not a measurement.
{"formula": "In(OH)3", "space_group": "R-3", "property": "relaxed structure and ground state", "method": {"name": "HSEsol", "program": "dft", "in_general": "The crystal is relaxed with density functional theory in a plane-wave PAW code, using HSEsol, a hybrid of PBEsol with a quarter of exact exchange at short range, with spin. DFT starts from a learned potential's guess (PET-MAD or PET-OMat) where that lies near the starting structure, and from the starting structure too where the guess goes far. A few collinear magnetic orders are tried wherever a moment survives, and the relaxation keeps the starting symmetry unless such an order lowers it. All this is at 0 K, for perfectly ordered crystals, without zero-point energy, spin–orbit coupling, a Hubbard U or long-range dispersion forces. Here r²SCAN relaxes each crystal first and searches its magnetic orders. HSEsol then relaxes it again on a coarser k-mesh, and its energy is corrected to the usual mesh by the change that r²SCAN shows between the two. In HSE06, where we tested it, that leaves an error of about 2 meV per atom in an insulator, and up to 20 in a metal. Where both functionals give a crystal no moments and a gap of over 0.15 eV, and r²SCAN shows that the coarser mesh displaces its structure, that is corrected in the same way.", "caveats": ["HSEsol keeps HSE06's screening length, which HSE06's authors chose partly by its agreement with 13 solids' measured band gaps, and this crystal may have been among them.", "The real crystal is cubic, with each H in one of two places at random. This is an ordered model of it."]}, "values": {"volume_Å3_per_atom": 8.75, "density_g_per_cm3": 4.5, "formation_energy_eV_per_atom": -1.374, "band_gap_eV": 4.66, "least_direct_gap_eV": 4.81, "magnetic_order": "none"}, "structure": {"cell": {"a": 11.184, "c": 6.783}, "sites": [["In", "3a", 0, 0, 0], ["In", "9e", 0.5, 0, 0], ["O", "18f", 0.0057, 0.1629, 0.176], ["O", "18f", 0.0539, 0.2739, 0.6059], ["H", "18f", 0.0256, 0.5998, 0.6476], ["H", "18f", 0.0763, 0.8815, 0.7366]], "relaxed_in": "HSEsol", "starting_structure": "a calculated one from the Materials Project", "before_relaxation": {"space_group": "R-3", "cell": {"a": 11.299, "c": 6.842}, "sites": [["In", "3a", 0, 0, 0], ["In", "9e", 0.5, 0, 0], ["O", "18f", 0.0059, 0.1628, 0.1761], ["O", "18f", 0.0541, 0.2744, 0.6059], ["H", "18f", 0.0256, 0.6002, 0.6485], ["H", "18f", 0.0758, 0.8808, 0.7379]]}}, "notes_on_the_results": {"notes": ["Relaxed In(OH)₃: space group R-3, 28 atoms in the primitive cell, 8.75 Å³ per atom, 4.50 g/cm³", "Neighbours: In1 has 6 O at 2.15 Å [InO₆ octahedron]. In2 has 6 O (2 at 2.14, 2 at 2.15 and 2 at 2.18 Å) [InO₆ octahedron, angles 86 to 94°]. O1 has 1 H at 0.99 Å and 2 In at 2.14 and 2.15 Å (In–O–In 133°). O2 has 1 H at 0.99 Å and 2 In at 2.15 and 2.18 Å (In–O–In 131°). H1 has 1 O at 0.99 Å, and faces 1 O at 1.81 Å (O–H···O 175°). H2 has 1 O at 0.99 Å, and faces 1 O at 1.65 Å (O–H···O 173°). The shortest In–In distance is 3.94 Å.", "Formation energy: −1.374 eV per atom, from tetragonal In (space group I4/mmm), O₂ molecules and H₂ molecules.", "Magnetism: no moments.", "r²SCAN had relaxed the crystal to 9.07 Å³ per atom.", "Band gap (HSEsol): 4.66 eV, indirect, from the zone-boundary point k = (0, 1, 0.5) to Γ. The least direct gap is 4.81 eV, at Γ. On this structure r²SCAN's gap is 3.70 eV, and its least direct gap is 3.83 eV. Here k is in the reciprocal axes of the conventional cell."]}, "run_times": {"this_calculation": ["The learned potential PET-MAD, first guess at the structure, which DFT may not use (28 atoms): 15 s on 4 vCPUs (AMD EPYC).", "r²SCAN single point, 3 runs (28 atoms): from 5 s (3×3×3 k-mesh) to 10 s (175 k-points) on 4 vCPUs, summing to 24 s.", "r²SCAN single point (28 atoms, 200 k-points): 6 s on 16 vCPUs (Intel Xeon).", "r²SCAN relaxation (28 atoms, 32 k-points, 4 steps): 7 s on 4 vCPUs (AMD EPYC 9R45).", "HSEsol relaxation (28 atoms, 3×3×3 k-mesh, 7 steps): 3.4 min on 16 vCPUs (Intel Xeon).", "r²SCAN single point with band energies (28 atoms, 32 k-points, bands at 40 k-points): 6 s on 16 vCPUs (Intel Xeon).", "r²SCAN single point with band energies (28 atoms, 32 k-points, bands at 6 k-points): 7 s on 4 vCPUs (AMD EPYC).", "HSEsol single point with band energies (28 atoms, 3×3×3 k-mesh, bands at 1 k-point): 28 s on 16 vCPUs (AMD EPYC).", "Together these used 69 vCPU-minutes."]}}